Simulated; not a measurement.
{"formula": "CuCr3O8", "space_group": "C2/m", "property": "magnetic ordering temperature, exchange couplings and magnons", "method": {"name": "r²SCAN+U (U = 3 eV on Cu and 1 eV on Cr) fit to collinear orders' energies, with a classical Monte Carlo", "program": "The DFT code and UppASD 6.0.2", "known_error": "On oxides and fluorides with a U it was mostly too low, and came within a quarter of the measured ordering temperature for 7 of 9 in our first test but only 1 of 11 in a second, where it gave 0.1 to 2 times the measured one, and it was far too high for a ferromagnetic iodide."}, "notes": ["These values belong to the calculated collinear order, which may well not be the real one, and another order would have others.", "The couplings are from the energies of collinear orders, with the relaxed crystal held. 10 runs were made, in cells of up to 24 atoms. The k-meshes have 72 points.", "The model leaves out anisotropy, which can hold a collinear order against a small gain.", "The Curie–Weiss temperature is much rougher than an ordering temperature, and can have the wrong sign where couplings compete.", "A coupling's neighbours are the number of such pairs that an atom of its first site has, on average.", "With the same couplings, quantum spins S would have mean-field and Curie–Weiss temperatures (S + 1)/S times as large as these classical ones.", "With a U the couplings and magnons may still be too strong. Classical spins order too low, which can hide that in the temperature.", "An element's sites are numbered as they come in the structure.", "The remaining notes are on the crystal's structure and ground state.", "In our tests on oxides, the gap in r²SCAN with a U missed measured ones by 0.5 eV on average, and was about as often too wide as too narrow.", "r²SCAN+U can choose the wrong magnetic order, or give one to a crystal that really has none."], "caution": "Some of these results are doubtful; see the notes after them.", "structure": {"cell": {"a": 8.204, "b": 5.493, "c": 6.365, "beta": 93.05}, "sites": [["Cu", "2a", 0, 0, 0], ["Cr", "2c", 0, 0, 0.5], ["Cr", "4i", 0.3523, 0, 0.2643], ["O", "4i", 0.2402, 0, 0.0495], ["O", "4i", 0.2333, 0, 0.4629], ["O", "8j", 0.0311, 0.2459, 0.7259]], "relaxed_in": "r²SCAN+U (U = 3 eV on Cu and 1 eV on Cr)", "starting_structure": "a calculated one from the Alexandria database"}, "values": {"curie_temperature_K": null, "mean_field_temperature_K": null, "curie_weiss_temperature_K": 43, "model_keeps_the_order": false, "magnon_bandwidth_meV": null, "mean_spins_with_what_they_induce_μB": {"Cr1": 3.0}, "chief_couplings": [{"pair": "Cr1–Cr1", "distance_Å": 4.94, "neighbours": 4, "J_meV": 3.14}, {"pair": "Cr1–Cr1", "distance_Å": 5.49, "neighbours": 2, "J_meV": -3.07}, {"pair": "Cr1–Cr1", "distance_Å": 6.37, "neighbours": 2, "J_meV": 1.25}, {"pair": "Cr1–Cr1", "distance_Å": 7.88, "neighbours": 4, "J_meV": 0.46}, {"pair": "Cr1–Cr1", "distance_Å": 8.41, "neighbours": 4, "J_meV": 0.09}]}, "ground_state": {"method": "r²SCAN+U", "program": "dft", "energy_above_hull_meV_per_atom": 45, "magnetic_order": "ferromagnetic"}, "notes_on_the_results": {"notes": ["They are fitted to E = −Σ J e·e over pairs of unit vectors, so a positive J favours parallel spins. There are 5 couplings, out to 8.4 Å, which take in those of longer bonds. The fit has no separate term for 2 bonds within that reach. They have as many terms as there are energies, so nothing tests the fit.", "All of one atom's couplings add up to: Cr1 +11.1 meV.", "Cooled in UppASD, the model ends in a spiral with a period of about 19 Å, 0.81 meV per spin below this order. That gain is 12.7% of the cooled state's energy. In that state the Cr1–Cr1 pairs at 4.94 Å that are parallel in this order have a mean cosine of +0.60, and the Cr1–Cr1 pairs at 5.49 Å that are parallel in this order have a mean cosine of −0.29.", "In a classical Monte Carlo (UppASD) the cooled state orders at 28 K, against 49 K in mean field. Since that state isn't the collinear order that was calculated, neither of its temperatures is given as a value."]}, "run_times": {"this_property": ["r²SCAN+U single point, 10 runs (24 atoms, 72 k-points, spin-polarised): 15 to 26 s each on 16 vCPUs (AMD EPYC), summing to 3.2 min.", "UppASD, classical Heisenberg Monte Carlo temperature scan with the model's ground state (1 spin and 8 couplings per cell, supercells of some thousands of spins): 27 s on 16 vCPUs (AMD EPYC).", "Together these used 59 vCPU-minutes."]}}